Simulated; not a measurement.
{"reaction": "[MoO₃Cl₂(H₂O)]²⁻ + H⁺ + e⁻ ⇌ [MoOCl₂(OH)₃]²⁻", "what": "Reduction of Mo(VI) with 2 × chloride, at a net charge of −2, to Mo(V), with a proton for each electron", "ligand": {"name": "chloride", "as_a_neutral_molecule": "HCl", "SMILES_without_its_movable_protons,_and_with_its_donors_numbered": "[Cl-:1]"}, "about": "An equilibrium in water at 25 °C and infinite dilution, of the sort that decides what wet etches, cleans and polishes dissolve and keep in solution. A complex here has one central atom, and is given in its lowest form found, with whatever number of bound waters that has. Ions and ligands are crossed to fill series, so many of these species would really precipitate, polymerise or react further, or form too slowly to be seen, and none of that is considered.", "series": ["Reduction of M(VI) with 2 × chloride, at a net charge of −2, to M(V), with a proton for each electron", "Reduction of Mo(VI) with 2 × L, at a net charge of −2, to Mo(V), with a proton for each electron", "Reduction of Mo(VI) with n × chloride, at a net charge of −2, to Mo(V), with a proton for each electron", "Reduction of Mo(VI) with 2 × chloride, at a net charge of q, to Mo(V), with a proton for each electron"], "method": {"solvent": "There are two models of the water, both inside a continuum. The fuller one gives each solute 12 explicit outer waters, beyond any that are bound to its centre. The other has no outer waters. The continuum has no hydrogen bonds, and hydrates small or highly charged ions too weakly, so without outer waters a reaction that neutralises charge is often too favourable by many powers of ten.", "structures": "The learned potential OrbMol-v2, with a cheap continuum and corrections from DFT, searched the number of bound waters, the donors, the protons' places, the shape and the conformation. The lowest forms were then relaxed in B3LYP-D4 by PySCF, in C-PCM water with SMD's radii, with def2-SVP on H to F, def2-TZVP on heavier atoms (less the main groups' f functions), and diffuse functions on N, chalcogens and halogens. They were ranked by their free energy in ωB97M-V, the main method, less 8 kJ/mol for each bound water, which is our estimate of its gain from outer waters. The lowest was given outer waters, as were any close second and any likely form with one or two more bound waters, which may last only among outer ones. The lowest of those was then taken, by that method and the potential's vibrations, or by DFT's own where those were in doubt. It's used in every method. The model with no outer waters uses the form from which that cluster was begun, which needn't be its own lowest. Except under its clusters, a species is described below as it is with no outer waters.", "outer_waters": "The learned potential searched about 250 arrangements of the outer waters on that form, and B3LYP-D4 relaxed the whole of the likeliest cluster in which the solute keeps its protons and ligands. Its vibrations are from one-sided differences of DFT's forces, less the potential's estimate of their anharmonic error. A solute X has the chemical potential of X(H₂O)₁₂, less that of (H₂O)₁₂ at a twelfth of the liquid's concentration. One minimum so stands for the liquid's many arrangements. Bound waters may come off as it relaxes, which leaves more than 12 outer ones, and those further ones are subtracted at water's own chemical potential. The solute's conformation isn't searched again among the waters, so it may keep an inner hydrogen bond that they would really open. A free ligand, or an ion with only water's ligands, usually has the mean of two or three independent searches. Any CCSD(T) value with outer waters is ωB97M-V's, plus what CCSD(T) changes in the reaction without them, in which each proton is for this counted as H₃O⁺ less H₂O. There is none if a species has another form among the waters.", "free_energies": "All methods share the terms for nuclear motion: a rigid rotor with B3LYP-D4's unscaled harmonic vibrations, from differences of its forces, with Grimme's free-rotor entropy for modes under about 100 cm⁻¹. Small imaginary wavenumbers, which waters' nearly free turns often give, count as real. The terms include the spin's multiplicity and the symmetry number, which for a complex and its clusters is that of its donors on the nearest ideal polyhedron, halved if it's chiral and its ligand isn't. A linear complex has the whole molecule's, if that is larger. Other forms, conformers and orbital degeneracy aren't counted. Solutes are at 1 mol/L, and water is the pure liquid.", "stand_ins": "So it searched again, with a closed-shell element standing in for the centre, for the forms and outer waters of [MoO₃Cl₂(H₂O)]²⁻, and for the forms and outer waters of [MoOCl₂(OH)₃]²⁻. DFT relaxed both results with the real element, and the second was taken if it was clearly lower or a new form.", "energies": "Final energies are single points by PySCF, in the def2-TZVPD basis with density fitting, in SMD's continuum of water at 25 °C, with SMD18's radii for Br and I and at least 2 Å for each metal. Elements past Kr have def2's scalar-relativistic core potentials, and there is no other relativity, no spin–orbit coupling and no counterpoise correction. The second continuum is C-PCM, with 1.2 times the van der Waals radii (1.32 Å for H, and at least 2.4 Å for metals) and no surface tensions. The values in a vacuum are on the same structures. There most ions with two or more negative charges don't bind their last electrons, which only the basis holds in. Open shells are unrestricted. Several fillings of the centre's open shell were tried where its levels lie close.", "water": "With outer waters, a water molecule's chemical potential is the step from (H₂O)₁₂ to (H₂O)₁₃, by the means of about 16 searches of each. Without them, it's that of one molecule in the continuum, at 55.34 mol/L.", "electrons": "The electron is at the standard hydrogen electrode, with H₂ gas at 1 bar calculated in the same method.", "properties": "Charges, spins and Wiberg's bond orders are of ωB97M-V's orbitals in SMD, in intrinsic atomic orbitals that are built on the free atoms' Hartree–Fock orbitals. The frontier levels are that calculation's too, where the lowest empty one is often a diffuse state, and the dipole is about the centre of mass.", "tests": "Of 464 species that were searched again with twice the starts, 13 came out over 14 kJ/mol lower with outer waters, which is 2.5 powers of ten in a constant, and 13 as much higher. The largest fall was 25 kJ/mol. Of 925 searches of outer waters on ions that had several, 1 ended over 25 kJ/mol above their middle one, or the lower of two. Such a stray is left out, but wouldn't be noticed in a complex with a ligand, which nearly always has only one. In 189 reactions with no outer waters, ωB97M-V/def2-QZVPPD was 2.9 kJ/mol from the main method on average (4.2% of their free energies' mean size). In 189 reactions with no outer waters, ωB97M-V by Psi4 was 0.9 kJ/mol from the main method on average (1.3% of their free energies' mean size).", "runs": "The runs below include those on rival forms, whose warnings needn't apply to the forms that are used."}, "results": [{"model": "with 12 outer waters", "equation": "[MoO₃Cl₂(H₂O)]²⁻ + H⁺ + e⁻ ⇌ [MoOCl₂(OH)₃]²⁻", "known_error": "Against 76 potentials that were measured, or follow from measured constants, ωB97M-V's values with 12 outer waters were 0.20 V off on average (34% of their mean size), with a mean error of +0.12. The other methods' average misses were: PBE0-D3(BJ) 0.19, r²SCAN-D4 0.31, CCSD(T) 0.08 (on 12). Between like-charged cases that differ only in the ion or the ligand, the 104 changes were off by 35% of their measured mean size, and 96% of the 83 of 0.2 V or more had the right sign. Within one oxidation state, the 46 changes were off by 14% of their measured mean size, and 100% of the 35 of 0.2 V or more had the right sign. The check of ωB97M-V, whose marks were 0.3 V, 50% and 85%, was passed. For the 2 with this case's charges, the mean error was −0.12. For the 6 with this ligand, the mean error was +0.02, with a standard deviation of 0.19. Too few have this ion to give an error for those.", "scatter": "Independent searches of one solute's outer waters scatter by about 6 kJ/mol, which here is a standard deviation of about 0.08 in the value.", "standard potential against the hydrogen electrode, in V": {"ωB97M-V": 0.22, "PBE0-D3(BJ)": 0.08, "r²SCAN-D4": -0.24}, "agreement": "The 3 methods differ in sign, and span 0.46, or 209% of ωB97M-V's value. They share the structures and the model of the water, whose errors aren't in that spread."}, {"model": "with no outer waters", "equation": "[MoO₃Cl₂(H₂O)]²⁻ + H⁺ + e⁻ ⇌ [MoOCl₂(OH)₃]²⁻", "known_error": "Against 76 potentials that were measured, or follow from measured constants, ωB97M-V's values with no outer waters were 0.47 V off on average (83% of their mean size), with a mean error of +0.43. The other methods' average misses were: PBE0-D3(BJ) 0.36, r²SCAN-D4 0.27, LC-ωPBE-D3(BJ) 0.44, CCSD(T) 0.29 (on 12). Between like-charged cases that differ only in the ion or the ligand, the 104 changes were off by 29% of their measured mean size, and 99% of the 83 of 0.2 V or more had the right sign. Within one oxidation state, the 46 changes were off by 18% of their measured mean size, and 100% of the 35 of 0.2 V or more had the right sign. The check of ωB97M-V, whose marks were 0.3 V, 50% and 85%, was missed. For the 2 with this case's charges, the mean error was −0.19. For the 6 with this ligand, the mean error was +0.51, with a standard deviation of 0.38. Too few have this ion to give an error for those.", "standard potential against the hydrogen electrode, in V": {"ωB97M-V": 0.17, "PBE0-D3(BJ)": 0.01, "r²SCAN-D4": -0.31, "LC-ωPBE-D3(BJ)": 0.26}, "agreement": "The 4 methods differ in sign, and span 0.57, or 335% of ωB97M-V's value. They share the structures and the model of the water, whose errors aren't in that spread.", "in_another_continuum": {"ωB97M-V in C-PCM": 0.2}}], "change_per_unit_of_pH_V": -0.059, "free_energy's_parts_kJ_per_mol, with H₂ as the reductant": {"ωB97M-V energy in a vacuum": -56.0, "ωB97M-V SMD solvation": 18.3, "B3LYP-D4 nuclear motion, with spin and symmetry": 21.4, "total with no outer waters": -16.4, "ωB97M-V change to the model with outer waters": -4.8, "total with 12 outer waters": -21.1}, "species": [{"species": "[MoO₃Cl₂(H₂O)]²⁻", "spin": "singlet", "coordination_number": 6, "shape": "distorted octahedral", "opposite_each_other": ["Cl and O", "Cl and O", "H₂O and O"], "bonds_to_the_centre": [{"donor": "Cl", "B3LYP-D4_lengths_Å": [2.659, 2.661], "ωB97M-V_bond_orders": [0.32, 0.32]}, {"donor": "O", "B3LYP-D4_lengths_Å": [1.735, 1.742, 1.742], "ωB97M-V_bond_orders": [1.54, 1.5, 1.51]}, {"donor": "H₂O", "B3LYP-D4_lengths_Å": [2.428], "ωB97M-V_bond_orders": [0.16]}], "ωB97M-V_charges_e": {"Mo": 1.69, "Cl, on average": -0.73, "O, on average": -0.77, "H₂O": 0.07}, "most_positive_proton": {"on": "O", "ωB97M-V_charge_e": 0.41, "B3LYP-D4_bond_length_Å": 0.974}, "ωB97M-V_levels_eV": {"highest filled": -9.082, "lowest empty": 0.59}, "ωB97M-V_dipole_D": 5.36, "ωB97M-V_SMD_solvation_energy_kJ_per_mol": -815.2, "B3LYP-D4_zero_point_energy_kJ_per_mol": 92.7, "symmetry_number": 1, "searched": {"relaxations by the learned potential": 396, "constitutions ranked by DFT": 18, "forms that DFT began to relax": 11}, "other_forms": [{"form": "[MoO₂Cl₂(OH)₂]²⁻", "spin": "singlet", "shape": "octahedral", "donors": {"Cl": 2, "O": 2, "OH": 2}, "free_energy_above_it_with_no_outer_waters_kJ_per_mol": {"ωB97M-V": -2.7, "PBE0-D3(BJ)": -1.0, "r²SCAN-D4": -1.8, "LC-ωPBE-D3(BJ)": -3.7}}, {"form": "[MoO₃Cl₂]²⁻", "spin": "singlet", "shape": "trigonal bipyramidal", "donors": {"Cl": 2, "O": 3}, "free_energy_above_it_with_no_outer_waters_kJ_per_mol": {"ωB97M-V": -6.5, "PBE0-D3(BJ)": -8.8, "r²SCAN-D4": -0.5, "LC-ωPBE-D3(BJ)": -9.2}}], "B3LYP-D4_harmonic_wavenumbers_cm⁻¹": "85 107 113 146 156 165 210 217 235 253 336 344 357 558 568 824 835 931 1605 3694 3757", "B3LYP-D4_atoms_Å": "Mo 0.000 0.000 0.000; Cl -0.081 -2.533 0.804; Cl -0.548 0.320 2.584; O 0.463 1.679 0.033; O 0.854 -0.607 -1.391; O -1.675 -0.001 -0.455; O 2.094 -0.375 1.170; H 1.907 -0.070 2.077; H 2.149 -1.344 1.253", "forms_compared_with_outer_waters": {"about": "Each is from its own search, and as DFT left it. Their free energies are by ωB97M-V and the learned potential's vibrations, and are unsure by about 10 kJ/mol. ", "forms": [{"form": "[MoO₃Cl₂(H₂O)]²⁻", "spin": "singlet", "shape": "octahedral", "donors": {"Cl": 2, "O": 3, "H₂O": 1}, "free_energy_kJ_per_mol": 0}, {"form": "[MoO₂Cl₂(OH)₂]²⁻", "spin": "singlet", "shape": "octahedral", "donors": {"Cl": 2, "O": 2, "OH": 2}, "free_energy_kJ_per_mol": 13}]}, "its_clusters_with_outer_waters": [{"hydrogen_bonds_given_to_the_outer_waters": 2, "hydrogen_bonds_taken_from_them": 10, "ωB97M-V_charge_on_them_e": -0.39, "B3LYP-D4_bonds_to_the_centre_Å": {"Cl": [2.559, 2.886], "O": [1.727, 1.743, 1.759], "H₂O": [2.244]}, "ωB97M-V_chemical_potential_less_that_with_no_outer_waters_kJ_per_mol": -14.2}], "the_first_cluster's_B3LYP-D4_atoms_Å": "Mo 0.000 0.000 0.000; Cl 0.396 -2.517 0.230; Cl -0.454 -0.381 2.825; O 0.172 1.689 0.458; O 0.504 -0.019 -1.652; O -1.724 -0.240 -0.081; O 2.110 -0.135 0.750; H 2.409 0.695 1.209; H 2.463 -0.906 1.270; O -0.537 2.390 4.275; H -0.604 1.496 3.862; H -1.126 2.360 5.044; O 2.570 2.300 1.804; H 2.468 2.271 2.788; H 1.665 2.424 1.456; O 3.155 0.559 -2.358; H 2.222 0.364 -2.125; H 3.614 0.546 -1.505; O -2.163 -3.726 -1.377; H -2.754 -3.899 -0.609; H -1.373 -3.321 -0.970; O -3.382 1.940 0.758; H -2.838 1.183 0.460; H -2.733 2.549 1.173; O 2.250 2.110 4.540; H 1.283 2.284 4.574; H 2.315 1.133 4.620; O -1.303 3.549 1.816; H -1.134 3.284 2.744; H -0.719 2.943 1.305; O 3.117 -2.138 2.253; H 2.866 -1.751 3.125; H 2.465 -2.840 2.097; O -3.260 -1.560 1.785; H -2.572 -1.456 2.470; H -2.838 -1.108 1.019; O -3.720 -4.105 0.924; H -4.672 -4.165 0.755; H -3.582 -3.193 1.290; O 1.112 3.508 -1.407; H 0.784 2.849 -0.755; H 1.087 4.349 -0.927; O 2.187 -0.726 4.445; H 2.035 -1.186 5.285; H 1.300 -0.676 4.013"}, {"species": "[MoOCl₂(OH)₃]²⁻", "spin": "doublet", "spins_tried": ["doublet"], "ωB97M-V_⟨S²⟩": 0.757, "coordination_number": 6, "shape": "distorted octahedral", "opposite_each_other": ["Cl and OH", "Cl and OH", "O and OH"], "bonds_to_the_centre": [{"donor": "Cl", "B3LYP-D4_lengths_Å": [2.597, 2.6], "ωB97M-V_bond_orders": [0.39, 0.39]}, {"donor": "O", "B3LYP-D4_lengths_Å": [1.717], "ωB97M-V_bond_orders": [1.74]}, {"donor": "OH", "B3LYP-D4_lengths_Å": [1.966, 1.971, 2.017], "ωB97M-V_bond_orders": [0.68, 0.67, 0.59]}], "ωB97M-V_charges_e": {"Mo": 1.66, "Cl, on average": -0.71, "OH, on average": -0.53, "O": -0.67}, "ωB97M-V_spin_on_the_centre": 1.0, "most_positive_proton": {"on": "O", "ωB97M-V_charge_e": 0.384, "B3LYP-D4_bond_length_Å": 0.971}, "ωB97M-V_levels_eV": {"highest filled": -8.442, "lowest empty": 0.339}, "ωB97M-V_dipole_D": 0.95, "ωB97M-V_SMD_solvation_energy_kJ_per_mol": -797.0, "B3LYP-D4_zero_point_energy_kJ_per_mol": 114.3, "symmetry_number": 1, "searched": {"relaxations by the learned potential": 264, "constitutions ranked by DFT": 13, "forms that DFT began to relax": 14}, "other_forms": [{"form": "[MoO₂Cl₂(OH)]²⁻", "spin": "doublet", "shape": "trigonal bipyramidal", "donors": {"Cl": 2, "OH": 1, "O": 2}, "free_energy_above_it_with_no_outer_waters_kJ_per_mol": {"ωB97M-V": -9.1, "PBE0-D3(BJ)": -14.8, "r²SCAN-D4": -7.5, "LC-ωPBE-D3(BJ)": -9.5}}], "B3LYP-D4_harmonic_wavenumbers_cm⁻¹": "76 82 119 169 175 197 217 229 249 264 277 315 337 378 464 527 570 673 765 776 904 3757 3759 3825", "B3LYP-D4_atoms_Å": "Mo 0.000 0.000 0.000; Cl -2.244 1.253 -0.374; Cl 0.318 -0.935 -2.405; O 1.548 -1.085 0.557; O -0.225 0.355 1.921; O -1.245 -1.586 0.073; O 0.751 1.424 -0.597; H -1.778 -1.783 -0.709; H 1.931 -1.589 -0.179; H -1.042 0.844 2.113", "forms_compared_with_outer_waters": {"about": "Each is from its own search, and as DFT left it. Their free energies are by ωB97M-V and B3LYP-D4's vibrations, since the learned potential's were in doubt here.", "forms": [{"form": "[MoOCl₂(OH)₃]²⁻", "spin": "doublet", "shape": "octahedral", "donors": {"Cl": 2, "OH": 3, "O": 1}, "free_energy_kJ_per_mol": 0}, {"form": "[MoO₂Cl₂(OH)]²⁻", "spin": "doublet", "shape": "trigonal bipyramidal", "donors": {"Cl": 2, "OH": 1, "O": 2}, "free_energy_kJ_per_mol": 14}]}, "its_clusters_with_outer_waters": [{"hydrogen_bonds_given_to_the_outer_waters": 3, "hydrogen_bonds_taken_from_them": 11, "ωB97M-V_charge_on_them_e": -0.5, "B3LYP-D4_bonds_to_the_centre_Å": {"Cl": [2.597, 2.655], "O": [1.704], "OH": [1.958, 1.971, 2.037]}, "ωB97M-V_chemical_potential_less_that_with_no_outer_waters_kJ_per_mol": -18.9}], "the_first_cluster's_B3LYP-D4_atoms_Å": "Mo 0.000 0.000 0.000; Cl -2.522 0.225 -0.800; Cl 0.778 -0.994 -2.270; O 1.774 -0.350 0.751; O -0.569 0.495 1.821; O -0.614 -1.923 0.274; O 0.178 1.523 -0.743; H -1.174 -2.367 -0.393; H 2.360 -0.923 0.206; H -1.538 0.461 1.984; O 0.050 -0.967 4.061; H -0.137 -0.405 3.268; H 0.876 -1.439 3.794; O -1.405 0.818 -3.761; H -0.639 0.259 -3.516; H -1.959 0.770 -2.956; O 3.166 -2.404 -0.626; H 2.582 -3.008 -0.110; H 2.637 -2.192 -1.416; O 0.583 2.575 3.206; H 0.678 2.177 4.100; H 0.123 1.872 2.686; O 0.784 1.151 5.640; H 1.712 1.040 5.899; H 0.555 0.321 5.150; O -2.554 -2.855 -1.613; H -2.803 -1.916 -1.493; H -3.245 -3.352 -1.150; O 2.973 1.880 1.899; H 2.618 1.076 1.457; H 2.196 2.216 2.399; O -3.312 -0.119 2.321; H -3.455 -0.082 1.358; H -2.932 -1.019 2.472; O 1.282 -3.709 0.938; H 0.928 -4.606 0.847; H 0.540 -3.089 0.687; O 2.308 -2.016 2.914; H 2.006 -2.806 2.416; H 2.190 -1.306 2.242; O -0.421 3.415 -3.811; H -0.662 3.776 -4.677; H -0.780 2.496 -3.816; O -1.901 -2.496 2.623; H -1.439 -2.325 1.762; H -1.276 -2.129 3.282"}], "run_times": ["a search by a learned potential (OrbMol-v2, with a cheap continuum), with single points by B3LYP-D4 in C-PCM water in PySCF, 2 runs (3 to 12 atoms): 18 to 81 s each on 8 vCPUs (AMD EPYC, Intel Xeon).", "relaxation of the likeliest forms by B3LYP-D4 in C-PCM water, in PySCF, 4 runs (9 to 12 atoms): 165 to 496 s each on 8 vCPUs (AMD EPYC).", "a search by a learned potential (OrbMol-v2, with a cheap continuum), with single points and forces by B3LYP-D4 in C-PCM water in PySCF, 2 runs (12 to 13 atoms): 191 to 233 s each on 8 vCPUs (AMD EPYC, Intel Xeon).", "a search by a learned potential (OrbMol-v2, with a cheap continuum and a closed-shell stand-in for the centre), with single points and forces by B3LYP-D4 in C-PCM water in PySCF, 2 runs (12 to 13 atoms): 201 to 206 s each on 8 vCPUs (AMD EPYC, Intel Xeon).", "relaxation of the likeliest forms by B3LYP-D4 in C-PCM water, in PySCF (3 atoms): 17 s on 4 vCPUs (AMD EPYC).", "vibrations by B3LYP-D4 in C-PCM water, in PySCF, 6 runs (2 to 9 atoms): 5 to 242 s each on 4 vCPUs (AMD EPYC, Intel Xeon).", "def2-TZVPD single points in PySCF, in four functionals in SMD water, and in ωB97M-V also in C-PCM and a vacuum, 10 runs (2 to 10 atoms): 5 to 435 s each on 4 vCPUs (AMD EPYC, Intel Xeon).", "a search for forms with more bound waters by a learned potential (OrbMol-v2, with a cheap continuum), with single points by B3LYP-D4 in C-PCM water in PySCF (12 atoms): 31 s on 8 vCPUs (AMD EPYC).", "a search of outer waters by a learned potential (OrbMol-v2, with a cheap continuum), 4 runs (43 to 46 atoms): 485 to 738 s each on 32 vCPUs (AMD EPYC, Intel Xeon).", "relaxation with outer waters by B3LYP-D4 in C-PCM water, in PySCF, 8 runs (43 to 46 atoms): 682 to 2,176 s each on 16 vCPUs (AMD EPYC, Intel Xeon).", "a search of outer waters by a learned potential (OrbMol-v2, with a cheap continuum), with a closed-shell stand-in for the centre, 4 runs (43 to 46 atoms): 545 to 1,237 s each on 32 vCPUs (AMD EPYC, Intel Xeon).", "def2-TZVPD single points in PySCF, in three functionals in SMD water, 4 runs (43 to 46 atoms): 1,116 to 1,575 s each on 16 vCPUs (AMD EPYC, Intel Xeon).", "vibrations with outer waters by B3LYP-D4 in C-PCM water, in PySCF, 7 runs (43 to 46 atoms): 1,217 to 1,771 s each on 32 vCPUs (AMD EPYC, Intel Xeon).", "vibrations by B3LYP-D4 in C-PCM water, in PySCF (10 atoms): 136 s on 16 vCPUs (AMD EPYC).", "relaxation by B3LYP-D4 in C-PCM water, in PySCF (2 atoms): 17 s on 4 vCPUs (AMD EPYC)."]}